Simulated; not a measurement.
{"formula": "Zn2TeS", "space_group": "Cm", "property": "Seebeck coefficient against doping and temperature", "of": {"carriers": "electrons"}, "method": {"name": "Boltzmann equation at a constant relaxation time, on HSE06's bands with spin–orbit coupling, as our own script fitted them to its levels and r²SCAN's", "program": "The DFT code and BoltzTraP2 26.3.1", "known_error": "In our only tests with gaps over 1 eV in r²SCAN, on three oxides and TiCoSb, whose gaps reach 2.2 eV, it fell short of all 14 measured coefficients, typically by a third."}, "notes": ["BoltzTraP2 interpolated the bands from 498 k-points that symmetry leaves distinct, and misses further points near the edges by about 1 meV.", "Each mass is that of one parabolic band with as many electrons and the same conductivity or Seebeck coefficient.", "The values without an axis are for grains of all orientations side by side. In so low a symmetry the axes are the conductivity's principal ones, which are found anew at each doping and temperature.", "While one sign of carrier conducts, the coefficient depends on how the relaxation time changes with energy, and not on its length. The second set of values has scattering in proportion to the density of states, which in doped crystals missed measurements by more, nearly always falling short, and sometimes had the wrong sign.", "Doping only moves the Fermi level in the static crystal's bands, which is crude at 10²¹ per cm³. Phonon drag and polarons are left out, and whether the crystal can be so doped or so heated isn't calculated.", "The remaining notes are on the crystal's structure and ground state.", "The gap in r²SCAN is typically 20 to 30% too narrow, by our tests."], "caution": "Some of these results are doubtful; see the notes after them.", "structure": {"cell": {"a": 13.464, "b": 4.078, "c": 7.037, "beta": 100.39}, "sites": [["Zn", "2a", 0, 0, 0], ["Zn", "2a", 0.2278, 0, 0.748], ["Zn", "2a", 0.4718, 0, 0.4433], ["Zn", "2a", 0.7437, 0, 0.2031], ["Te", "2a", 0.4256, 0, 0.7915], ["Te", "2a", 0.6692, 0, 0.5256], ["S", "2a", 0.1784, 0, 0.0482], ["S", "2a", 0.921, 0, 0.275]], "relaxed_in": "r²SCAN", "starting_structure": "a calculated one from the Alexandria database"}, "values": {"net_doping_per_cm3": [1e+18, 1e+19, 1e+20, 1e+21], "seebeck_coefficient_microvolt_per_K": {"300 K": [-264, -101, -28, null], "600 K": [-355, -171, -60, null], "900 K": [-414, -224, -95, null]}, "seebeck_coefficient_with_scattering_by_density_of_states_microvolt_per_K": {"300 K": [-215, -65, -5, null], "600 K": [-300, -121, -7, null], "900 K": [-351, -162, -18, null]}, "seebeck_coefficient_by_axis_microvolt_per_K": {"best conducting": {"300 K": [-264, -101, -29, null], "600 K": [-354, -171, -66, null], "900 K": [-412, -224, -109, null]}, "second": {"300 K": [-265, -101, -28, null], "600 K": [-355, -171, -60, null], "900 K": [-417, -229, -97, null]}, "third": {"300 K": [-264, -101, -26, null], "600 K": [-356, -172, -52, null], "900 K": [-411, -221, -77, null]}}, "conductivity_over_relaxation_time_1e18_per_ohm_m_s": {"300 K": [0.16, 1.5, 11, null], "600 K": [0.15, 1.4, 11, null], "900 K": [0.14, 1.4, 11, null]}, "conductivity_over_relaxation_time_by_axis_1e18_per_ohm_m_s": {"best conducting": {"300 K": [0.17, 1.6, 11, null], "600 K": [0.15, 1.5, 11, null], "900 K": [0.14, 1.4, 11, null]}, "second": {"300 K": [0.16, 1.5, 11, null], "600 K": [0.15, 1.4, 11, null], "900 K": [0.14, 1.4, 11, null]}, "third": {"300 K": [0.16, 1.5, 11, null], "600 K": [0.15, 1.4, 11, null], "900 K": [0.14, 1.3, 9.8, null]}}, "fermi_level_above_the_conduction_band_bottom_eV": {"300 K": [-0.01, 0.09, 0.39, null], "600 K": [-0.08, 0.07, 0.37, null], "900 K": [-0.18, 0.02, 0.35, null]}, "conductivity_mass_in_electron_masses": {"300 K": [0.17, 0.18, 0.25, null], "600 K": [0.19, 0.19, 0.25, null], "900 K": [0.2, 0.21, 0.27, null]}, "seebeck_mass_in_electron_masses": {"300 K": [0.16, 0.17, 0.2, null], "600 K": [0.17, 0.17, 0.22, null], "900 K": [0.18, 0.18, 0.24, null]}, "highest_power_factor_over_relaxation_time_1e10_W_per_m_K2_s": {"300 K": 1.6, "600 K": 5.3, "900 K": 13}, "doping_at_that_power_factor_per_cm3": {"300 K": 6e+18, "600 K": 2e+20, "900 K": 2e+20}, "seebeck_coefficient_at_that_power_factor_microvolt_per_K": {"300 K": -135, "600 K": -55, "900 K": -83}, "with_a_coefficient_of_at_least_100_microvolt_per_K": {"highest_power_factor_over_relaxation_time_1e10_W_per_m_K2_s": {"600 K": 4.4, "900 K": 9.2}, "doping_at_that_power_factor_per_cm3": {"600 K": 2e+19, "900 K": 8e+19}, "seebeck_coefficient_at_that_power_factor_microvolt_per_K": {"600 K": -135, "900 K": -100}}, "gap_of_these_bands_eV": 2.01}, "ground_state": {"method": "r²SCAN", "program": "dft", "energy_above_hull_meV_per_atom": 50, "magnetic_order": "none"}, "notes_on_the_results": {"notes": ["The bands are r²SCAN's, corrected by a fit to HSE06's own levels at 55 k-points. Near the edges the fit misses a point that is left out of it by about 1 meV, on average.", "The bands have a gap of 2.01 eV, against a gap of 1.52 eV in r²SCAN with spin–orbit coupling.", "Within 0.3 eV of their bottom, the conduction bands have minima at Γ (one valley).", "A null Seebeck coefficient at one doping is where the Fermi level would lie over 0.5 eV beyond the gap, which wasn't calculated.", "The highest power factor is sought among the dopings of 10¹⁷ to 10²¹ per cm³ that give the coefficient the carriers' own sign, and leave the Fermi level within 0.5 eV of the gap. At 600 and 900 K it is still rising at one of those limits. At 600 and 900 K its coefficient is under 100 μV/K in size, so the carriers' own conduction of heat would leave a poor thermoelectric."]}, "run_times": {"this_property": ["r²SCAN+SOC single point with band energies, 7 runs (8 atoms, 60 k-points): from 11 s (bands at 14 k-points) to 38 s (bands at 126 k-points) on 16 vCPUs (AMD EPYC), summing to 2.6 min.", "Gaussian-process model of a hybrid's correction to the bands, 3 runs: 2 to 3 s each on 4 vCPUs (AMD EPYC), summing to 7 s.", "HSE06+SOC single point with band energies, 2 runs (8 atoms, 16 k-points, light settings): 1.9 min (bands at 20 k-points) and 2.0 min (bands at 28 k-points) on 16 vCPUs (AMD EPYC).", "BoltzTraP2, band interpolation and Boltzmann transport (8 atoms, 12 bands, 498 irreducible k-points): 30 s on 4 vCPUs (AMD EPYC).", "BoltzTraP2, band interpolation and search for valleys (8 atoms, 12 bands, 498 irreducible k-points): 22 s on 4 vCPUs (AMD EPYC).", "Together these used 1.8 vCPU-hours."]}}